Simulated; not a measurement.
{"formula": "Ti6CoZn", "space_group": "I4/mmm", "property": "orbital make-up of the electronic states", "method": {"name": "r²SCAN, with Löwdin's projections of the states", "program": "our DFT code", "known_error": "In our tests on 61 crystals, our DFT code and VASP agreed within 0.05 eV on a centre and 1 point on a share nine times in ten, but another choice of orbitals often changes a share by 10 to 60% of itself, and typically moves a centre by 0.1 eV, or by 0.3 for an early metal's d and 0.7 for a metal's p."}, "notes": ["Our DFT code projects the states on free atoms' orbitals, made orthogonal by Löwdin's method, and our own script averages over energy, so counts and shares are approximate.", "A shell's centre is the mean energy of the middle 80% of its filled states, over all its element's atoms, and its marks are the means around their 10% and 90% points. Its count includes its share of the bonds, so a formally empty shell has one too.", "In our tests against measurement (in arXiv:1505.05245 and arXiv:2007.11150), r²SCAN put the d states of Zn and Cd 1.6 to 3.2 eV too high.", "Energies are from the Fermi level, and states are counted down to −12 eV, or −17 for Ti 3d and Zn 3d. A shell may have gaps between its marks, so its centre is a mean and needn't be a level. Weight in a distant band can pull a mark far out, and the centre too.", "Densities of states are of both spins, and are converged to about 5%, except beside narrow peaks and in dips. Those at the Fermi level are averaged over about 0.1 eV, so beside a steep edge they take in its tail.", "The rest of the states lies in shells that aren't named, such as most elements' outer s, or in no orbital, as between the atoms. Most metals' empty p shells aren't projected on, so their neighbours' counts and shares take in part of that weight.", "The remaining notes are on the crystal's structure and ground state.", "r²SCAN puts the magnetic metals Cr, Fe and Co too low in energy beside many of their compounds, so one that has been made can seem unstable, most of all where that element is among its competing phases.", "r²SCAN can give a metal moments that are too large, or that the real one lacks, and can choose the wrong order."], "caution": "The crystal's structure or ground state is in some doubt; see the notes after the results.", "values": {"filled_shells": {"Ti 3d": {"electrons_per_atom": 3.0, "centre_eV": -1.27, "lower_mark_eV": -3.0, "upper_mark_eV": -0.3}, "Co 3d": {"electrons_per_atom": 7.8, "centre_eV": -2.39, "lower_mark_eV": -3.6, "upper_mark_eV": -1.2}, "Zn 3d": {"electrons_per_atom": 9.9, "centre_eV": -7.43, "lower_mark_eV": -7.5, "upper_mark_eV": -7.4}}, "states_at_the_fermi_level_per_eV_per_atom": 0.81, "mean_states_per_eV_per_atom_in_ranges_from_the_fermi_level": {"−1.5 to 0 eV": 1.24, "−0.3 to 0 eV": 1.02, "0 to 0.3 eV": 0.87, "0 to 1.5 eV": 1.28}, "shares_at_the_fermi_level_percent": {"Ti 3d": 74, "Co 3d": 3, "the rest": 22}, "states_at_the_fermi_level_per_eV_per_atom_of_its_element": {"Ti 3d": 0.8, "Co 3d": 0.21, "Zn 3d": 0.011}}, "structure": {"cell": {"a": 4.152, "c": 14.672}, "sites": [["Ti", "4e", 0, 0, 0.25], ["Ti", "8g", 0, 0.5, 0.115], ["Co", "2a", 0, 0, 0], ["Zn", "2b", 0, 0, 0.5]], "relaxed_in": "r²SCAN", "starting_structure": "a calculated one from the Alexandria database"}, "ground_state": {"method": "r²SCAN", "program": "our DFT code", "energy_above_hull_meV_per_atom": 60, "magnetic_order": "antiferromagnetic", "kind_of_order_is_decided_in_this_method": false}, "notes_on_the_results": {"notes": ["Within 1.5 eV of the Fermi level the density of states, per eV and atom and averaged over about 0.1 eV, is highest (2.29) at +1.30 eV. Within 1.5 eV of the Fermi level it is lowest (0.78) at +0.05 eV.", "The remaining notes are on the crystal's structure and ground state.", "The magnetic order is undecided, since the lowest states are too close to rank with confidence."]}, "run_times": {"this_property": ["Our DFT code, r²SCAN single point with density of states (16 atoms, 294 k-points, 1,584-point k-mesh for the density of states, spin-polarised): 2.1 min on 16 vCPUs (AMD EPYC)."]}}